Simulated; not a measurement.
{"formula": "CaGeF6", "space_group": "Fm-3m", "property": "lattice thermal conductivity", "of": {"temperature_K": 300}, "method": {"name": "harmonic phonons by finite displacements in r²SCAN", "program": "Our DFT code for the forces and phonopy 4.13 for the interpolation, with our own scripts for the force constants and sums", "known_error": "In our tests of r²SCAN, 11 of 136 crystals with a measured structure had an imaginary mode, and in 7 crystals whose lowest mode was at 20i to 73i cm⁻¹, VASP's lay within 9 cm⁻¹ of it."}, "notes": ["The remaining notes are on the crystal's structure and ground state.", "The gap of a halide in r²SCAN is typically 25 to 35% too narrow, by our tests."], "caution": "Some of these results are doubtful; see the notes after them.", "structure": {"cell": {"a": 8.081}, "sites": [["Ca", "4a", 0, 0, 0], ["Ge", "4b", 0.5, 0.5, 0.5], ["F", "24e", 0.2776, 0, 0]], "relaxed_in": "r²SCAN", "starting_structure": "a calculated one from the Open Quantum Materials Database"}, "values": {"conductivity_W_per_m_K": null}, "ground_state": {"method": "r²SCAN", "program": "our DFT code", "energy_above_hull_meV_per_atom": 7, "magnetic_order": "none"}, "notes_on_the_results": {"notes": ["No conductivity was calculated, since the Boltzmann equation needs every phonon to be real.", "There are imaginary modes at 3 of the 8 wavevectors that were calculated. The lowest calculated mode is 36i cm⁻¹ at Γ. It has 100% of its kinetic energy on F. F moves furthest. So the crystal would distort at 0 K, unless zero-point motion prevents it. Heat can make such a structure stable, which harmonic phonons can't show.", "The remaining notes are on the crystal's structure and ground state.", "The crystal lies 7 meV per atom above another structure of this formula, one built by analogy with a form of CaSnF₆, in space group R-3."]}, "run_times": {"this_property": ["Our DFT code, r²SCAN single point, 32 runs: from 7 s (8 atoms, 4×4×4 k-mesh) to 51 s (32 atoms, 16 k-points) on 4 vCPUs (Intel Xeon), summing to 19 min.", "Our DFT code, r²SCAN DFPT permittivity and Born charges with their ground state (8 atoms, 4×4×4 k-mesh, further k-points of its own for the field's response): 13 s on 4 vCPUs (Intel Xeon).", "phonopy, phonon spectrum and thermal properties from given force constants (8 atoms): 2 s on 4 vCPUs (Intel Xeon).", "phonopy, phonon density of states from given force constants (8 atoms): 3 s on 4 vCPUs (Intel Xeon).", "Together these used 78 vCPU-minutes."]}}